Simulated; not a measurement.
{"formula": "Cs2LiAsBr6", "space_group": "Fm-3m", "property": "effective masses", "method": {"name": "r²SCAN+rVV10 without spin–orbit coupling or phonons, as the bare bands' conductivity masses, averaged over each edge's carriers at 300 K", "program": "The DFT code and BoltzTraP2 26.3.1", "known_error": "In our tests against HSE06 with spin–orbit coupling, r²SCAN's mean masses were 8% off for the electrons of 12 semiconductors and 13% off for the holes of nine, which were mostly too light."}, "notes": ["The distance to the next band is the least at one k-point, among the states within 0.1 eV of the edge.", "The remaining notes are on the crystal's structure and ground state.", "The gap of a halide in r²SCAN+rVV10 is typically 25 to 35% too narrow, by our tests."], "structure": {"cell": {"a": 10.753}, "sites": [["Cs", "8c", 0.25, 0.25, 0.25], ["Li", "4a", 0, 0, 0], ["As", "4b", 0.5, 0.5, 0.5], ["Br", "24e", 0.2537, 0, 0]], "relaxed_in": "r²SCAN+rVV10", "starting_structure": "a calculated one from the Open Quantum Materials Database"}, "values": {"electron_mass_mₑ": 0.49, "electron_density_of_states_mass_mₑ": 1.3, "effective_density_of_conduction_states_at_300_K_per_cm3": 3.6e+19, "conduction_bottom_at": "L", "distance_to_the_next_conduction_band_eV": 1.11, "hole_mass_mₑ": 1.4, "hole_density_of_states_mass_mₑ": 6.5, "effective_density_of_valence_states_at_300_K_per_cm3": 4.1e+20, "valence_top_at": "X", "distance_to_the_next_valence_band_eV": 0.17}, "ground_state": {"method": "r²SCAN+rVV10", "program": "dft", "energy_above_hull_meV_per_atom": 24, "magnetic_order": "none"}, "run_times": {"this_property": ["r²SCAN+rVV10 single point with band energies, 2 runs (10 atoms, 3×3×3 k-mesh): 6 s (bands at 3 k-points) and 10 s (bands at 16 k-points) on 4 vCPUs (Intel Xeon).", "r²SCAN+rVV10 single point with band energies, 4 runs (10 atoms, 3×3×3 k-mesh): from 10 s (bands at 96 k-points) to 28 s (bands at 320 k-points) on 16 vCPUs (Intel Xeon), summing to 61 s.", "BoltzTraP2, band interpolation and Boltzmann transport (10 atoms, 6 bands, 289 irreducible k-points): 10 s on 4 vCPUs (AMD EPYC).", "Together these used 18 vCPU-minutes."]}}